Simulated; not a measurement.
{"formula": "Y2O(CN2)2", "space_group": "C2/c", "property": "electric field gradients and quadrupole couplings", "method": {"name": "r²SCAN", "program": "dft", "known_error": "In our tests on 74 crystals, 83 quadrupole couplings of various elements lay typically 10% from the measured ones, and within 25% four times in five, though small ones can be far off."}, "notes": ["The gradients are for atoms at rest. Vzz is the tensor's principal value of largest size. A coupling is the size of eQVzz/h, for the isotope's tabulated quadrupole moment Q (Stone, IAEA, INDC(NDS)-0833, 2021). A site's number counts its element's sites in the structure's order.", "The remaining notes are on the crystal's structure and ground state.", "The gap in r²SCAN is typically 20 to 30% too narrow, by our tests."], "values": {"sites": {"Y": {"Vzz_1e21_V_per_m2": 8.1, "asymmetry": 0.73}, "C": {"Vzz_1e21_V_per_m2": -4.28, "asymmetry": 0.1}, "O": {"Vzz_1e21_V_per_m2": -1.78, "asymmetry": 0.14, "isotope": "17O", "quadrupole_coupling_size_MHz": 1.1, "highest_NQR_line_MHz": 0.329}, "N1": {"Vzz_1e21_V_per_m2": 1.53, "asymmetry": 0.26, "Vzz_axis": "towards a neighbouring C", "isotope": "14N", "quadrupole_coupling_size_MHz": 0.757, "highest_NQR_line_MHz": 0.617}, "N2": {"Vzz_1e21_V_per_m2": -1.16, "asymmetry": 0.32, "Vzz_axis": "at 75° to its shortest bond (to C)", "isotope": "14N", "quadrupole_coupling_size_MHz": 0.573, "highest_NQR_line_MHz": 0.476}}}, "structure": {"cell": {"a": 12.813, "b": 5.879, "c": 5.833, "beta": 104.06}, "sites": [["Y", "8f", 0.0994, 0.2126, 0.0754], ["C", "8f", 0.1537, 0.2782, 0.6091], ["O", "4e", 0, 0.9694, 0.25], ["N", "8f", 0.0927, 0.3904, 0.4553], ["N", "8f", 0.2096, 0.1583, 0.7619]], "relaxed_in": "r²SCAN", "starting_structure": "a guess, made by putting other elements into another crystal's structure, and relaxing or resizing it with learned potentials"}, "ground_state": {"method": "r²SCAN", "program": "dft", "energy_above_hull_meV_per_atom": 46, "magnetic_order": "none"}, "notes_on_the_results": {"notes": ["By Löwdin's projections, N1's p orbital along the axis of Vzz holds 1.33 electrons, and the two across it 1.40 each on average; N2's p orbital along the axis of Vzz holds 1.40 electrons, and the two across it 1.35 each on average. These counts move charge from anions to cations, so they compare only between sites with like neighbours, and to about 0.03 electron. In our tests an imbalance of under 0.2 electron followed the gradient poorly."]}, "run_times": {"this_property": ["r²SCAN single point with electric field gradients (18 atoms, 192 k-points): 7 s on 16 vCPUs (AMD EPYC).", "r²SCAN single point (18 atoms, 192 k-points): 5 s on 16 vCPUs (AMD EPYC).", "Together these used 3.2 vCPU-minutes."]}}